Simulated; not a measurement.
{"formula": "Th3N4", "space_group": "R-3m", "property": "relaxed structure and ground state", "method": {"name": "optB86b-vdW", "program": "VASP 6.6.1", "in_general": "The crystal is relaxed with density functional theory in VASP, a plane-wave PAW code, using optB86b-vdW, a nonlocal van der Waals functional, with spin. DFT starts from a learned potential's guess (PET-MAD or PET-OMat) where that lies near the starting structure, and from the starting structure too where the guess goes far. A few collinear magnetic orders are tried wherever a moment survives, and the relaxation keeps the starting symmetry unless such an order lowers it. All this is at 0 K, for perfectly ordered crystals, without zero-point energy, spin–orbit coupling or a Hubbard U. VASP gives the energies, forces and stresses, and our own optimiser moves the atoms and the cell, with the stress corrected for the finite cutoff."}, "notes": ["Thorium has no stable isotope, so this crystal is radioactive."], "structure": {"cell": {"a": 3.874, "c": 27.156}, "sites": [["Th", "3a", 0, 0, 0], ["Th", "6c", 0, 0, 0.2223], ["N", "6c", 0, 0, 0.1323], ["N", "6c", 0, 0, 0.3772]], "relaxed_in": "optB86b-vdW", "starting_structure": "a measured one from the Crystallography Open Database", "before_relaxation": {"space_group": "R-3m", "cell": {"a": 3.875, "c": 27.39}, "sites": [["Th", "3a", 0, 0, 0], ["Th", "6c", 0, 0, 0.2221], ["N", "6c", 0, 0, 0.132], ["N", "6c", 0, 0, 0.3766]]}}, "values": {"volume_Å3_per_atom": 16.81, "density_g_per_cm3": 10.62, "formation_energy_eV_per_atom": -1.776, "band_gap_eV": 1.4, "least_direct_gap_eV": 1.88, "magnetic_order": "none"}, "measured": ["Measured at an unlisted temperature: a = 3.875 Å and c = 27.390 Å (Bowman and Arnold, Acta Crystallographica B 27, 243, 1971; COD 2107066). The relaxed volume is 0.9% smaller. In the measured cell, the relaxed fractional coordinates put every atom within 0.02 Å of its measured place."], "notes_on_the_results": {"notes": ["Relaxed Th₃N₄: space group R-3m, 7 atoms in the primitive cell, 16.81 Å³ per atom, 10.62 g/cm³", "Neighbours: Th1 has 6 N at 2.53 Å and 12 Th (6 at 3.75 and 6 at 3.87 Å) [ThN₆ octahedron, angles 80 to 100°]. Th2 has 7 N (3 at 2.31, 1 at 2.45 and 3 at 2.89 Å) and 12 Th (3 at 3.75, 3 at 3.76 and 6 at 3.87 Å). N1 has 4 Th (3 at 2.31 and 1 at 2.45 Å). N2 has 6 Th (3 at 2.53 and 3 at 2.89 Å).", "Formation energy: −1.776 eV per atom, from fcc Th (space group Fm-3m) and N₂ molecules.", "Magnetism: no moments survive from a start with parallel spins.", "Band gap (optB86b-vdW): 1.40 eV, indirect, from a point near k = (0.31, 0.35, 0.81) to the zone-boundary point k = (0, 0.5, 1). The least direct gap is 1.88 eV, at a point near k = (0.27, 0.36, 1). Here k is in the reciprocal axes of the conventional cell."]}, "run_times": {"this_calculation": ["VASP, optB86b-vdW single point, 2 runs (7 atoms): 29 s (49 k-points, spin-polarised, light settings) and 46 s (242 k-points) on 16 vCPUs.", "The learned potential PET-OMat, finite-difference Hessian to precondition DFT's relaxation (7 atoms): 12 s on 4 vCPUs (AMD EPYC).", "VASP, optB86b-vdW relaxation (7 atoms, 49 k-points, 4 steps): 83 s on 16 vCPUs (Intel Xeon).", "VASP, optB86b-vdW single point with band energies (7 atoms, 100 k-points, bands at 109 k-points): 61 s on 16 vCPUs (Intel Xeon).", "Together these used 59 vCPU-minutes."]}}